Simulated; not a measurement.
{"formula": "La4As3O4", "space_group": "Amm2", "property": "surface energy and work function", "of": {"face": "(1 0 0)", "termination": "half a plane of LaO, with As at 1.94 Å beneath it as cut"}, "method": {"name": "r²SCAN on a slab", "program": "dft", "known_error": "In our r²SCAN tests, work functions were 0.2 eV too low on average and up to 0.7 (37 faces of 16 crystals), and five elements' mean surface energies within 21% of measurement; compounds' are untested."}, "notes": ["The surface stress is rough: in our test on one face of a metal, it went from 0.8 to 1.9 N/m with the mesh and the thickness.", "The cut leaves half of one plane on each side, and a face that ends in a whole plane can have very different values.", "The slab is bare and stoichiometric. A learned potential (PET-OMat) chose its cut and starting positions, from which r²SCAN relaxed it. A reconstruction may have been missed, and no other thickness was tried."], "structure": {"cell": {"a": 8.21, "b": 4.137, "c": 13.882}, "sites": [["La", "2a", 0, 0, 0], ["La", "2b", 0.5, 0, 0.0103], ["La", "4c", 0.2418, 0, 0.678], ["As", "2a", 0, 0, 0.2995], ["As", "4c", 0.2633, 0, 0.3721], ["O", "2a", 0, 0, 0.5864], ["O", "2b", 0.5, 0, 0.6015], ["O", "4c", 0.2503, 0, 0.094]], "relaxed_in": "r²SCAN", "starting_structure": "a guess, made by putting other elements into another crystal's structure, and relaxing or resizing it with learned potentials", "slab": {"atoms": 44, "thickness_A": 16.4, "surface_cell": {"a": 4.14, "b": 13.88, "gamma": 90.0}}}, "values": {"surface_energy_J_per_m2": 0.75, "work_function_eV": 2.74, "tensile_surface_stress_averaged_over_directions_N_per_m": 0.4, "outer_atoms_move_out_from_slab_middle_A": {"La": -0.29, "O": -0.08}}, "ground_state": {"method": "r²SCAN", "program": "dft", "energy_above_hull_meV_per_atom": 0, "magnetic_order": "none"}, "notes_on_the_results": {"notes": ["The cut breaks 7.0 La–As (3.43 Å) and 7.0 La–O (2.36 to 2.37 Å) bonds per nm², for the two new faces together.", "Another cut of this face gives 0.78 J/m², as the mean of its two sides."]}, "run_times": {"this_property": ["The learned potential PET-OMat, first guess at the structure, which DFT may not use (11 atoms): 10 s on 4 vCPUs (AMD EPYC).", "The learned potential PET-OMat, screening and relaxations of candidate slabs, 3 runs (at most 112 atoms): from 82 s (1 face) to 5.4 min (14 faces) on 16 vCPUs (AMD EPYC), summing to 8.3 min.", "r²SCAN relaxation in a fixed cell, 4 runs (cell with vacuum): from 78 s (22 atoms, 45 k-points, 7 steps) to 2.3 min (44 atoms, 27 k-points, 6 steps) on 16 vCPUs, summing to 6.7 min.", "r²SCAN single point, 8 runs: from 28 s (11 atoms, 896 k-points) to 2.4 min (44 atoms, 42 k-points, cell with vacuum) on 16 vCPUs, summing to 10 min.", "r²SCAN single point with band energies (44 atoms, 42 k-points, bands at 14 k-points, cell with vacuum): 2.7 min on 16 vCPUs (Intel Xeon).", "Together these used 7.4 vCPU-hours.", "These runs were for 4 cuts of its faces together."]}}